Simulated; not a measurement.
{"fragment": "CCHCHCHC", "formula": "C5H3", "face": "Mo₃Si(110)", "about": "Part of a network of reactions for the thermal atomic layer deposition of Mo3Si on itself. The slab was cut from the crystal at rev-vdW-DF2's lattice (a = 4.891 Å), and is 6.7 Å thick, with its lowest 44% of atoms held and Si outermost. In rev-vdW-DF2 it had the lowest surface energy of 15 endings of 5 low-index faces that aren't polar, each in its smallest cell, at chemical potentials midway between those of the film's equilibria with its two neighbouring solids. In rev-vdW-DF2's tests of this slab with Cl, CO and an adatom, a finer k-mesh than the energies' moved an energy of adsorption by up to 0.008 eV (0.5%), a wider cell (where the site was the same) by 0.005 eV (0.3%), and more held layers by 0.05 eV (3.1%), where the percentages are of those energies' mean size.", "method": "Plane-wave PAW DFT. rev-vdW-DF2 made the structures and vibrations, from starts that learned potentials proposed, and r²SCAN+rVV10, optB88-vdW and RPBE are single points on those structures. optB88-vdW is close kin to rev-vdW-DF2, so their agreement shows little, and RPBE has no dispersion, so it binds large fragments too weakly. A star marks what is adsorbed. Each fragment is alone in its cell on a clean face, where a film that grows is crowded and rough. Energies are electronic, with no zero-point energy unless they say so. The slab is Mo48Si24, with its lowest 32 atoms held, in a cell of 1.35 nm² by 25 Å, with a dipole correction. Its k-mesh is 2×2 shifted for structures and 3×3 shifted for energies, which are extrapolated from a Gaussian smearing of 0.2 eV. Each energy had a search for lower electronic states. rev-vdW-DF2's also tested for a magnet, and the other methods have spin only where it found one. Free molecules and solids were relaxed in rev-vdW-DF2 too, in cells and meshes of their own, and each method has one cutoff for them and the slab. Atoms count as bonded within 1.22 times the sum of their covalent radii plus 0.1 Å, and hollows of different stacking aren't told apart. Wavenumbers are with the slab held still, so by the reduced mass the stretch of a bond to one of its atoms is too low, by up to about half where that atom is much the lighter.", "search": "The learned potential PET-MAD relaxed 112 starts, which were made by docking it at random sites. It then tried 96 changes to the lowest. Another learned potential relaxed 144 more starts. DFT relaxed 5 of the proposed structures.", "known_errors": ["Against 9 binding energies of H, O and small molecules on Ru, Rh and Ir, derived from measurements, the mean absolute error was 0.33 eV (29% of the mean size) in rev-vdW-DF2, 0.49 (43%) in r²SCAN+rVV10, 0.33 (29%) in optB88-vdW and 0.29 (25%) in RPBE. In rev-vdW-DF2, all of them were too strong. RPBE's error is mostly that of NH₃ and two alkanes, which it binds too weakly or not at all. In rev-vdW-DF2, 7 differences between them of over 0.2 eV (0.61 on average) were 25% off, and 100% had the right sign. So rev-vdW-DF2 missed our pass mark (0.2 eV and 25%, with differences under 50% off and 85% right in sign). Trends between faces are barely tested. No measured case had a halogen, a precursor or a large ligand, or was on Mo or a compound.", "A random 75 early fragments were searched again, about three times as hard and from another seed. In rev-vdW-DF2 that found a state over 0.1 eV lower (3% of a mean formation energy) in 6 of them, by at most 0.8 eV. The larger ones among them had had about 50 to 65 starts on PET-MAD, where later ones have 112."], "first_starts_that_became_something_else_on_PET-MAD": {"cyclo[CCCHCHCH]*": 7, "cyclo[CCH(CHC)CH]*": 5, "CHCCHCHC*": 1}, "formation_energy_eV": {"reaction": "5 CH4(g) → CCHCHCHC* + 8.5 H2(g)", "rev-vdW-DF2": 6.04, "r²SCAN+rVV10": 6.95, "optB88-vdW": 6.01, "RPBE": 7.51, "range": "1.50 eV, 23% of their mean size (0.94 eV without RPBE)", "signs": "agree"}, "in_rev-vdW-DF2": {"bonded": "C to 2 Mo and 1 Si (×2)", "bonds_to_the_slab_Å": {"C1–Si(s)": [1.87], "C1–Mo(s)": [2.12, 2.32], "C8–Si(s)": [1.87], "C8–Mo(s)": [2.12, 2.32]}, "own_bonds_Å": {"C1–C2": 1.41, "C2–H3": 1.1, "C2–C4": 1.4, "C4–H5": 1.09, "C4–C6": 1.4, "C6–H7": 1.1, "C6–C8": 1.41}, "bader_charge_e": -2.24, "bader_charges_e": {"C1": -1.15, "C2": -0.0, "H3": 0.04, "C4": -0.02, "H5": 0.02, "C6": -0.0, "H7": 0.04, "C8": -1.15}, "work_function_eV": {"clean": 4.7, "with_it": 4.38}, "d_band_centre_of_the_bonded_atoms_when_clean_eV": -0.28, "largest_move_of_a_slab_atom_Å": 0.19, "wavenumbers_cm-1": "99 158 212 268 308 366 386 452 530 571 715 837 851 929 1010 1147 1211 1239 1334 1437 1467 3011 3014 3077", "poses_and_their_eV_above_it_on_the_structures_mesh": [["C to 2 Mo and 1 Si (×2)", 0.0], ["C to 2 Mo and 1 Si (×2)", 0.09], ["C to 2 Mo and 1 Si (×2); C to 1 Mo (×2); C to 1 Si", 0.1], ["C to 2 Mo and 1 Si (×2); C to 1 Mo (×3)", 0.27]], "structure_Å": "C1 0.00 0.00 0.99; C2 -0.38 -0.27 2.31; H3 0.25 -0.94 2.92; C4 -1.52 0.26 2.93; H5 -1.73 -0.04 3.95; C6 -2.41 1.16 2.31; H7 -3.24 1.53 2.92; C8 -2.28 1.61 0.99; Mo(s) -0.07 -1.78 -0.50; Mo(s) -0.89 1.16 -0.55; Si(s) 1.58 0.30 0.04; Mo(s) -3.93 0.95 -0.50; Si(s) -2.52 3.20 0.04"}, "run_times": ["a search for a fragment's poses with the learned potential PET-MAD (80 atoms): 521 s on 16 vCPUs (AMD EPYC).", "relaxations with a learned potential, and not DFT (80 atoms): 18 s on one shared H100.", "rev-vdW-DF2 relaxation of a slab, 6 runs (72 to 80 atoms): 31 to 396 s each on 16 vCPUs (AMD EPYC, Intel Xeon).", "rev-vdW-DF2 single point on a slab, with a search for lower electronic states, 3 runs (72 to 80 atoms): 15 to 627 s each on 16 vCPUs (AMD EPYC, Intel Xeon).", "r²SCAN+rVV10 single point on a slab, with a search for lower electronic states, 2 runs (72 to 80 atoms): 108 to 290 s each on 16 vCPUs (AMD EPYC).", "optB88-vdW single point on a slab, with a search for lower electronic states, 2 runs (72 to 80 atoms): 43 to 64 s each on 16 vCPUs (AMD EPYC).", "RPBE single point on a slab, with a search for lower electronic states, 2 runs (72 to 80 atoms): 35 to 54 s each on 16 vCPUs (AMD EPYC).", "rev-vdW-DF2 force constants of an adsorbate by finite differences in the DFT code, 2 runs (80 atoms): 359 to 762 s each on 16 vCPUs (AMD EPYC, Intel Xeon)."]}